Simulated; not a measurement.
{"formula": "Cu2SO4", "space_group": "C2/c", "property": "Bader charges", "method": {"name": "r²SCAN, with Bader's analysis of the density", "program": "our DFT code", "known_error": "In our tests on over 100 crystals, our DFT code's and VASP's mean charges of an element differed by 0.01 e in the median, and by about 0.3 e at most, in perchlorates, where our DFT code's match a calculation with all the electrons."}, "notes": ["A Bader charge is not an oxidation state: in a salt it's usually smaller, and in an alloy it also counts how the atoms share the space.", "Our own script averages the atoms' charges, and gives any maximum of the density on a bond between two like atoms of a non-metal or metalloid to those atoms.", "The remaining notes are on the crystal's structure and ground state.", "r²SCAN binds monovalent Cu in oxides too weakly against divalent Cu and the metal, by about 0.1 eV for each Cu atom in our test against measurement. So it makes Cu₂O unstable against CuO and Cu, though the real one is stable.", "r²SCAN puts Cu's and Ag's filled d levels too high, so such a compound's gap is typically 0.8 to 1.5 eV too narrow, and can close."], "structure": {"cell": {"a": 9.125, "b": 4.644, "c": 9.672, "beta": 117.71}, "sites": [["Cu", "8f", 0.2298, 0.047, 0.083], ["S", "4e", 0, 0.9446, 0.25], ["O", "8f", 0.0783, 0.1337, 0.39], ["O", "8f", 0.1266, 0.238, 0.7353]], "relaxed_in": "r²SCAN", "starting_structure": "a calculated one from the Open Quantum Materials Database"}, "values": {"mean_charges_e": {"Cu": 0.74, "S": 4.02, "O": -1.37}, "mean_basin_volumes_Å3": {"Cu": 14.8, "S": 3.5, "O": 14.3}}, "ground_state": {"method": "r²SCAN", "program": "our DFT code", "energy_above_hull_meV_per_atom": 101, "magnetic_order": "none"}, "notes_on_the_results": {"notes": ["The remaining notes are on the crystal's structure and ground state.", "Another structure of this formula, one from the Materials Project in space group Fddd, lies 27 meV per atom below the crystal."]}, "run_times": {"this_property": ["Our DFT code, r²SCAN single point with Bader charges (14 atoms, 240 k-points): 14 s on 16 vCPUs (AMD EPYC)."]}}